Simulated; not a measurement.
{"title": "The residual resistivity of Ta2N (anti-CdI2 type) with Al on sites of Ta, 6.1 for each 100 of all its sites, which is 9% of its Ta sites", "composition, at.%": {"Ta": 60.6, "N": 33.3, "Al": 6.1}, "the perfect crystal": "Ta2N (anti-CdI2 type), P-3m1 (164)", "series": ["The residual resistivity of Ta2N (anti-CdI2 type) with Al on sites of Ta", "The residual resistivity of Ta2N (anti-CdI2 type) with defects, about 6 for each 100 of all the crystal's sites", "The residual resistivity of nitrides with Al on sites of the other element, about 6 for each 100 of all the crystal's sites"], "method": "The Kubo–Greenwood formula, summed by our own script on the levels and velocities of plane-wave PAW DFT in VASP 6.6.1, in r²SCAN, PBEsol and LDA, all on structures that PBEsol relaxed at 520 eV on 2×2×2 k-points. Each method has one self-consistent run on each cell, on 8 other inequivalent k-points, at 400 eV, with a Gaussian smearing of 0.1 eV and the PBE PAW datasets N, Al and Ta. The runs have no spin, and no moments were tried. A periodic cell conducts perfectly by itself, so each one's conductivity, as a mean over directions, was summed with an added scattering rate η of 0.1 to 0.5 eV (a Lorentzian's half width), and fitted to 1/(ρ + aη) + cη. The result is the cells' mean ρ, and the extrapolation is our own. The atoms are at rest, so it leaves out phonons, as well as grain boundaries, surfaces, spin–orbit coupling and localisation beyond the cell.", "structures found by": "Three supercells of different shapes each had 132 Ta and 66 N sites. In each, 12 random Ta atoms were replaced by Al. Each cell was shaken and relaxed on the learned potential PET-MAD, and PBEsol then relaxed its atoms and its cell. The disorder is frozen in, and wasn't annealed. We didn't calculate whether the crystal would hold so much, or would hold it in this form, so a real film may instead have other defects, clusters or a second phase.", "our tests": "We compared about 680 of our results with about 3 defects for each 100 sites, in PBEsol, with the dilute limit by another method and program, which they needn't match exactly. In hosts with ample carriers, about 530 defects with no spin gave a median of 0.99 times that limit, with four fifths between 0.78 and 1.22 times, and all between 0.3 and 2.5. Another 70 weak scatterers, whose limit is under 5 µΩ·cm, gave 0.8 to 2.3 times, and 34 that were run with spin 0.2 to 1.9. In semimetals and other hosts with few carriers, 46 gave 0.1 to 3.3 times. That leaves out the cases that we call unresolved and ten whose guests lay in another place, and no larger amount was compared. The functionals share these errors, so their spread is no bound on them.", "lab check": "This method narrowly passed its lab check on crystals. r²SCAN (or PBEsol, for three with moments) was off by a factor of 1.32 on average, where our limit for passing is 1.35, against the measured residual resistivities of 21 crystals with 2 to 26% of vacancies or solutes. It gave 0.6 to 1.3 times the measured value, but 3.5 times for one nitride whose perfect crystal is unstable. It put in the right order all ten pairs that differ only in amount, and whose measured values differ by over 20%. None had interstitials or exchanged atoms, and none was of NiAl, TiN, Ru, Mo, Rh or Ir.", "results": {"r²SCAN": {"the residual resistivity, in µΩ·cm": 50.0, "the same from each cell alone, µΩ·cm": [47.8, 48.6, 53.6], "the same from η of 0.2 to 0.6 eV, µΩ·cm": 53.3, "the same for the perfect crystal, which should give zero, µΩ·cm": 1.1, "states at the Fermi level, per eV and atom": 0.36, "the perfect crystal's states there": 0.37}, "PBEsol": {"the residual resistivity, in µΩ·cm": 49.6, "the same from each cell alone, µΩ·cm": [46.1, 48.8, 54.1], "the same from η of 0.2 to 0.6 eV, µΩ·cm": 53.2, "the same for the perfect crystal, which should give zero, µΩ·cm": 1.0, "states at the Fermi level, per eV and atom": 0.38, "the perfect crystal's states there": 0.37}, "LDA": {"the residual resistivity, in µΩ·cm": 50.1, "the same from each cell alone, µΩ·cm": [46.3, 49.4, 54.5], "the same from η of 0.2 to 0.6 eV, µΩ·cm": 53.6, "the same for the perfect crystal, which should give zero, µΩ·cm": 1.0, "states at the Fermi level, per eV and atom": 0.38, "the perfect crystal's states there": 0.38}}, "the methods' range, as % of their mean": 1, "the resistivity over the number of defects for each 100 of all the sites, µΩ·cm": {"r²SCAN": 8.2, "PBEsol": 8.2, "LDA": 8.3}, "each element's rough share of the states at the Fermi level within the atoms' spheres, in r²SCAN, %": {"Ta": 94, "N": 6, "Al": 0}, "the relaxed cells, in PBEsol": {"density, g/cm³": 14.8, "the perfect crystal's density, g/cm³": 15.8, "swelling over the perfect crystal with as many sites, % by volume (unsure by 0.5 points or more)": -1.6, "the largest principal strain of any cell against the perfect crystal, at equal volumes, % (unsure by up to 2 points)": 1.4, "rms move of the atoms from their sites, Å": 0.06, "shortest and typical distance from an atom of the first element to the nearest of the second, Å": {"Al–Al": [2.73, 3.37], "Al–N": [2.09, 2.14], "Al–Ta": [2.79, 2.83], "N–N": [2.82, 3.01], "N–Ta": [2.12, 2.14], "Ta–Ta": [2.87, 2.93]}}, "the first cell": {"vectors, Å": [[6.092, -5.275, 9.696], [9.132, 10.56, 0.009], [-7.605, 7.924, 9.697]], "atoms, Å": [["N", 9.11, 10.56, 0.02], ["N", -1.51, 2.64, 4.85], ["N", -1.51, 2.65, 9.69], ["N", -1.53, 2.62, 14.54], ["N", -3.11, 5.33, 9.67], ["N", -3.05, 5.28, 14.54], ["N", -4.57, 7.84, 9.67], ["N", 4.49, -2.69, 9.72], ["N", 3.03, 0.02, 4.86], ["N", 3.06, 0.0, 9.69], ["N", 3.05, 0.01, 14.54], ["N", 1.53, 2.67, 4.85], ["N", 1.62, 2.7, 9.66], ["N", 1.54, 2.63, 14.56], ["N", 0.04, 5.28, 4.85], ["N", 0.03, 5.3, 9.68], ["N", 0.01, 5.29, 14.54], ["N", -1.51, 7.93, 9.7], ["N", -1.52, 7.93, 14.54], ["N", -3.04, 10.59, 9.7], ["N", 7.6, -2.55, 9.73], ["N", 6.17, -0.04, 9.72], ["N", 4.54, 2.69, 4.86], ["N", 4.5, 2.68, 9.68], ["N", 4.59, 2.65, 14.56], ["N", 3.09, 5.39, 4.86], ["N", 3.12, 5.27, 9.66], ["N", 3.06, 5.28, 14.56], ["N", 1.61, 7.97, 4.89], ["N", 1.54, 7.92, 9.7], ["N", 1.53, 7.93, 14.55], ["N", 0.01, 10.58, 9.71], ["N", -1.53, 13.22, 9.71], ["N", 9.08, -0.02, 9.71], ["N", 7.6, 2.65, 4.85], ["N", 7.63, 2.64, 9.68], ["N", 6.0, 5.34, 4.83], ["N", 6.03, 5.31, 9.67], ["N", 6.18, 5.3, 14.6], ["N", 4.52, 7.84, 4.87], ["N", 4.56, 7.81, 9.66], ["N", 4.66, 7.88, 14.59], ["N", 3.01, 10.5, 4.87], ["N", 3.03, 10.55, 9.69], ["N", 3.06, 10.58, 14.55], ["N", 1.51, 13.19, 9.69], ["N", -0.11, 15.9, 9.68], ["N", 10.71, 2.73, 9.69], ["N", 9.13, 5.36, 4.86], ["N", 9.22, 5.25, 9.72], ["N", 7.65, 7.89, 4.89], ["N", 7.64, 7.9, 9.71], ["N", 7.55, 7.88, 14.57], ["N", 6.07, 10.55, 4.86], ["N", 6.11, 10.55, 9.69], ["N", 6.09, 10.56, 14.54], ["N", 4.58, 13.18, 4.86], ["N", 4.56, 13.22, 9.7], ["N", 4.56, 13.19, 14.53], ["N", 3.11, 15.9, 9.67], ["N", 12.12, 5.28, 9.74], ["N", 10.56, 7.87, 4.88], ["N", 10.73, 7.86, 9.72], ["N", 9.12, 10.57, 4.85], ["N", 9.14, 10.55, 9.7], ["N", 9.15, 10.56, 14.55], ["Al", 3.07, 3.56, 8.33], ["Al", 7.62, -0.86, 11.09], ["Al", 3.05, 7.06, 6.16], ["Al", 4.58, 6.13, 8.35], ["Al", 1.54, 9.68, 6.21], ["Al", 4.52, 6.2, 3.51], ["Al", 6.13, 7.01, 15.93], ["Al", 12.14, 3.55, 8.36], ["Al", 10.69, 4.39, 11.04], ["Al", 9.12, 7.04, 6.24], ["Al", 12.16, 6.99, 11.08], ["Al", -4.58, 6.17, 8.31], ["Ta", -0.02, 1.78, 1.23], ["Ta", 1.52, 0.91, 3.61], ["Ta", -1.51, 4.41, 6.1], ["Ta", 0.03, 3.53, 8.47], ["Ta", -1.51, 4.41, 10.93], ["Ta", 0.02, 3.52, 13.31], ["Ta", -1.53, 4.4, 15.77], ["Ta", 0.0, 3.53, 18.18], ["Ta", -3.05, 7.05, 10.95], ["Ta", -1.52, 6.17, 13.3], ["Ta", 4.56, -0.88, 6.08], ["Ta", 6.08, -1.76, 8.46], ["Ta", -4.59, 9.69, 10.92], ["Ta", 4.56, 0.91, 3.62], ["Ta", 4.58, -0.9, 10.93], ["Ta", -0.01, 3.53, 3.59], ["Ta", 3.04, 1.76, 6.1], ["Ta", 4.58, 0.89, 8.47], ["Ta", 3.06, 1.76, 10.95], ["Ta", 4.61, 0.9, 13.31], ["Ta", 3.08, 1.77, 15.8], ["Ta", -1.52, 6.17, 8.46], ["Ta", 1.54, 4.44, 6.12], ["Ta", 1.53, 4.41, 10.94], ["Ta", 3.08, 3.53, 13.32], ["Ta", 1.54, 4.39, 15.81], ["Ta", -3.06, 8.8, 8.48], ["Ta", 0.07, 7.08, 6.07], ["Ta", 1.57, 6.15, 8.43], ["Ta", 0.01, 7.04, 10.94], ["Ta", 1.55, 6.17, 13.31], ["Ta", 0.01, 7.04, 15.78], ["Ta", 1.52, 6.18, 18.15], ["Ta", -1.53, 9.69, 10.95], ["Ta", 0.01, 8.82, 13.31], ["Ta", 6.08, 1.78, 6.09], ["Ta", 7.61, 0.9, 8.45], ["Ta", 4.53, 4.4, 1.26], ["Ta", 6.08, 3.57, 3.62], ["Ta", 3.05, 3.58, 3.6], ["Ta", 6.1, 1.73, 10.92], ["Ta", 1.55, 6.19, 3.58], ["Ta", 4.56, 4.44, 6.13], ["Ta", 6.06, 3.54, 8.47], ["Ta", 4.58, 4.39, 10.95], ["Ta", 6.11, 3.52, 13.29], ["Ta", 4.63, 4.42, 15.78], ["Ta", 0.01, 8.8, 8.43], ["Ta", 3.06, 7.04, 10.97], ["Ta", 4.59, 6.16, 13.31], ["Ta", 3.07, 7.04, 15.77], ["Ta", -1.53, 11.45, 8.44], ["Ta", 3.08, 8.78, 8.43], ["Ta", 1.53, 9.67, 10.96], ["Ta", 3.06, 8.81, 13.33], ["Ta", 1.52, 9.7, 15.78], ["Ta", 3.06, 8.82, 18.14], ["Ta", -0.02, 12.35, 10.96], ["Ta", 1.52, 11.45, 13.3], ["Ta", 6.07, 7.08, 1.28], ["Ta", 7.57, 6.17, 3.62], ["Ta", 9.13, 1.77, 10.92], ["Ta", 7.6, 4.44, 6.08], ["Ta", 9.17, 3.52, 8.44], ["Ta", 7.64, 4.4, 10.9], ["Ta", 3.06, 8.77, 3.58], ["Ta", 6.1, 7.05, 6.1], ["Ta", 7.62, 6.13, 8.47], ["Ta", 6.11, 7.03, 10.94], ["Ta", 7.62, 6.14, 13.29], ["Ta", 1.54, 11.46, 8.44], ["Ta", 4.54, 9.64, 6.12], ["Ta", 6.1, 8.76, 8.46], ["Ta", 4.57, 9.66, 10.91], ["Ta", 6.1, 8.79, 13.29], ["Ta", 4.58, 9.66, 15.8], ["Ta", -0.02, 14.13, 8.46], ["Ta", 3.02, 12.28, 6.08], ["Ta", 4.58, 11.44, 8.46], ["Ta", 3.04, 12.32, 10.93], ["Ta", 4.57, 11.44, 13.28], ["Ta", 3.02, 12.35, 15.78], ["Ta", 1.51, 14.98, 10.91], ["Ta", 3.03, 14.09, 13.29], ["Ta", 7.57, 9.71, 1.25], ["Ta", 9.12, 8.8, 3.6], ["Ta", 6.08, 8.78, 3.62], ["Ta", 10.68, 6.13, 8.43], ["Ta", 9.19, 7.0, 10.95], ["Ta", 4.55, 11.42, 3.6], ["Ta", 7.61, 9.67, 6.09], ["Ta", 9.14, 8.8, 8.46], ["Ta", 7.63, 9.67, 10.94], ["Ta", 9.15, 8.78, 13.32], ["Ta", 7.6, 9.67, 15.81], ["Ta", 3.04, 14.11, 8.45], ["Ta", 6.09, 12.3, 6.1], ["Ta", 7.62, 11.45, 8.46], ["Ta", 6.1, 12.31, 10.93], ["Ta", 7.62, 11.43, 13.3], ["Ta", 6.08, 12.32, 15.81], ["Ta", 7.59, 11.46, 18.19], ["Ta", 4.57, 14.93, 6.11], ["Ta", -3.04, 3.55, 8.46], ["Ta", 4.56, 14.97, 10.95], ["Ta", 6.1, 14.09, 13.31], ["Ta", 12.13, 7.04, 6.07], ["Ta", 13.7, 6.15, 8.45], ["Ta", -6.1, 7.05, 10.95], ["Ta", -4.58, 6.18, 13.33], ["Ta", 7.59, 11.43, 3.6], ["Ta", 1.51, -0.9, 6.08], ["Ta", 3.05, -1.77, 8.44], ["Ta", 10.68, 9.66, 10.93], ["Ta", 3.05, -1.75, 13.3], ["Ta", 0.02, 1.77, 6.11], ["Ta", 1.55, 0.91, 8.47], ["Ta", 0.02, 1.77, 10.92], ["Ta", 1.53, 0.88, 13.29], ["Ta", -0.01, 1.76, 15.79]]}, "run_times": ["relaxations with the learned potential PET-MAD, and not DFT, 4 runs (198 atoms): 35 to 54 s each on 4 vCPUs (AMD EPYC, Intel Xeon).", "PBEsol relaxation, in VASP, 4 runs (198 atoms): 1,185 to 2,432 s each on 32 vCPUs (AMD EPYC, Intel Xeon).", "r²SCAN single point with optical matrix elements, in VASP, 6 runs (198 atoms): 1,182 to 2,343 s each on 32 vCPUs (AMD EPYC, Intel Xeon).", "PBEsol single point with optical matrix elements, in VASP, 6 runs (198 atoms): 828 to 1,475 s each on 32 vCPUs (AMD EPYC, Intel Xeon).", "LDA single point with optical matrix elements, in VASP, 6 runs (198 atoms): 743 to 1,629 s each on 32 vCPUs (AMD EPYC, Intel Xeon)."]}